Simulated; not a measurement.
{"formula": "Nd2MoN4", "space_group": "Fddd", "property": "relaxed structure and formation energy", "method": {"name": "r²SCAN", "program": "our DFT code", "known_error": "On compounds of trivalent lanthanides with 4f in the core in our tests, it missed measured volumes by 1.5% and five formation enthalpies by 0.1 eV per atom on average. Its competing phases and elements may have used any of our builds. Put on one zero, their energies agreed within 0.13 meV per atom in nine of ten, but about one magnetic run in fifty ended in another state."}, "notes": ["A learned potential took the relaxation's first steps, and DFT finished it. No distortion of lower symmetry was looked for, except any that an order of spins or orbitals brings, so the crystal may be unstable against one.", "The hull is built from a list of measured and predicted phases of these elements, in the same method. Most of those were relaxed by a learned potential and then loosely by DFT, which in a few left the potential's cell as it was.", "The formation energy is relative to double hcp Nd, bcc Mo and N₂ molecules.", "Our list of phases has no other structure of this formula, so none was compared.", "Nd is calculated as trivalent, with its 4f electrons held in the core, so their moment and levels are left out. Its PAW file is pslibrary's, regenerated with an added f projector that was set by agreement with VASP.", "Holding 4f in the core leaves false steps in formation energy from one lanthanide to the next. The energy above the hull mostly cancels these steps. A frozen 4f shell overstates the lanthanides' contraction. In our r²SCAN tests against measured cells, insulators' volumes were typically 2% too large with Pr or Nd and 1 to 2% too small with Dy to Tm, against 0.5% too large with Y, La or Lu.", "The gap in r²SCAN is typically 20 to 30% too narrow, by our tests."], "values": {"formation_energy_eV_per_atom": -1.28, "energy_above_hull_meV_per_atom": 0, "band_gap_eV": 1.41, "gap_is_direct": false, "least_direct_gap_eV": 1.43, "density_g_per_cm3": 6.43, "volume_Å3_per_atom": 16.26, "magnetic_order_without_4f_moments": "none", "dimensions_of_bonding": 3, "is_polar": false, "nearest_neighbours_Å": {"Mo–N": 1.86, "Nd–N": 2.44}, "neighbours": {"Nd": "6 N (2 at 2.44, 2 at 2.50 and 2 at 2.60 Å), 1 Mo at 3.26 Å and 4 Nd (2 at 3.57 and 2 at 3.90 Å) [distorted NdN₆ trigonal prism; 2 more Mo at 3.69 Å]", "Mo": "4 N at 1.86 Å and 2 Nd at 3.26 Å [MoN₄ tetrahedron, angles 99 to 119°]", "N": "1 Mo at 1.86 Å and 3 Nd (1 at 2.44, 1 at 2.50 and 1 at 2.60 Å)"}, "lowest_mixture_of_other_formulas": [{"formula": "NdMoN3", "space_group": "C2/c", "share_of_atoms": 0.714, "formation_energy_eV_per_atom": -1.049, "structure_is_by_analogy": true}, {"formula": "NdN", "space_group": "Fm-3m", "share_of_atoms": 0.286, "formation_energy_eV_per_atom": -1.59, "structure_is_from": "the Materials Project"}], "energy_above_that_mixture_meV_per_atom": -76}, "structure": {"origin_choice": 2, "cell": {"a": 6.685, "b": 10.535, "c": 12.93}, "sites": [["Nd", "16f", 0.125, 0.4341, 0.125], ["Mo", "8a", 0.125, 0.125, 0.125], ["N", "32h", 0.0336, 0.2609, 0.4477]], "relaxed_in": "r²SCAN", "before_relaxation": {"source": "a guess, made by putting other elements into another crystal's structure, and relaxing or resizing it with learned potentials", "space_group": "Fddd", "origin_choice": 2, "cell": {"a": 6.676, "b": 10.581, "c": 12.883}, "sites": [["Nd", "16f", 0.125, 0.4313, 0.125], ["Mo", "8a", 0.125, 0.125, 0.125], ["N", "32h", 0.032, 0.2614, 0.449]]}}, "notes_on_the_results": {"notes": ["Through its 6 N, Nd shares edges with 4 Nd and 1 Mo, and corners with 4 Nd (Nd–N–Nd 131°) and 4 Mo. Through its 4 N, Mo shares edges with 2 Nd, and corners with 8 Nd.", "The relaxed crystal is itself among the listed phases, one built by analogy with a form of Nd₂WN₄.", "No moments survive from a start with parallel spins.", "The band gap is indirect, from a point near k = (0, 0.76, 0) to Γ. The least direct gap lies at Γ. Here k is in the reciprocal axes of the conventional cell."]}, "run_times": {"relaxation_and_ground_state": ["The learned potential PET-OMat, first guess at the structure, which DFT may not use (14 atoms): 7 s on 4 vCPUs (Intel Xeon).", "Our DFT code, r²SCAN single point, 2 runs (14 atoms): 16 s (45 k-points, spin-polarised) and 40 s (192 k-points) on 4 vCPUs (Intel Xeon).", "Our DFT code, r²SCAN relaxation (14 atoms, 45 k-points, 6 steps): 13 s on 4 vCPUs (Intel Xeon).", "Our DFT code, r²SCAN single point with band energies, 2 runs (14 atoms, 45 k-points): 10 s (bands at 11 k-points) and 29 s (bands at 60 k-points) on 4 vCPUs (Intel Xeon).", "Together these used 7.7 vCPU-minutes."]}}